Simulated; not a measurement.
{"title": "CH₃* + H* → CH₄(g), at two bonded surface atoms (Ge–CH₃ and Ge–H) on otherwise H-covered Ge(110)", "sort": "recombinative desorption", "process": "epitaxy on Ge from the vapour, or its doping, pretreatment or contamination", "equation": "CH₃* + H* → CH₄(g)", "surface": "H-covered Ge(110): unreconstructed. Each dangling bond bears H, except at the reacting site. The site is two bonded surface atoms (Ge and Ge), of which the first bears CH₃ and the second H. In the equation, * marks a group on the surface.", "series": [{"series": "recombinative desorption, as the reaction changes (crystal: Ge; face: (110); cover of the other sites: H; site: two bonded surface atoms)", "what_changes": "the reaction", "here": "CH₃* + H* → CH₄(g), at two bonded surface atoms (Ge–CH₃ and Ge–H)"}, {"series": "recombinative desorption, as the crystal changes (reaction: CH₃* + H* → CH₄(g); face: (110); cover of the other sites: H; site: two bonded surface atoms)", "what_changes": "the crystal", "here": "Ge, at two bonded surface atoms (Ge–CH₃ and Ge–H)"}, {"series": "recombinative desorption, as the face changes (reaction: CH₃* + H* → CH₄(g); crystal: Ge; cover of the other sites: H)", "what_changes": "the face", "here": "(110), at two bonded surface atoms (Ge–CH₃ and Ge–H)"}, {"series": "recombinative desorption, as the site changes (reaction: CH₃* + H* → CH₄(g); crystal: Ge; face: (110); cover of the other sites: H)", "what_changes": "the site", "here": "at two bonded surface atoms (Ge–CH₃ and Ge–H)"}, {"series": "recombinative desorption, as the site's atoms change (reaction: CH₃* + H* → CH₄(g); crystal: Ge; face: (110); cover of the other sites: H; site: two bonded surface atoms)", "what_changes": "the site's atoms", "here": "at two bonded surface atoms (Ge–CH₃ and Ge–H)"}], "method": {"slab": "The slab has 5 atomic layers, and was built at the bulk's r²SCAN+rVV10 lattice constants. Its lowest layer is held, as is the underside's ending of H. The top's reconstruction and cover were chosen, and weren't tested against others. For this record DFT relaxed all but the 24 held atoms of the slab's 87 (Ge₆₀CH₂₆), in a periodic cell of 12.00 by 11.31 Å at 90° (1.36 nm²) that is 25 Å high.", "dft": "Plane-wave PAW DFT in our DFT code, with a cutoff of 510 eV (around which the plane waves fade out), a 2×2 mesh of k-points shifted from Γ by 0.5 and 0.5 of a step, Gaussian smearing of 0.02 eV and a dipole correction. Each gas is one molecule in a box, at the same cutoff. Structures were converged on r²SCAN+rVV10's own forces, to 0.03 eV/Å unless a doubt says otherwise, by our optimiser, in which a learned potential only chooses the next point. Each energy is then a single point with a search for lower electronic states, magnetic ones included. The values in HSE06-D3(BJ), rev-vdW-DF2 and RPBE are such single points on r²SCAN+rVV10's structures, and not those methods' own minima or saddles. RPBE has no dispersion term, so can put a state that dispersion binds, as it does a large adsorbed molecule, far too high.", "search": "Paths were searched with the potential PET-MAD (PET-MAD-S 1.6, learned from r²SCAN without spin), with D3(BJ) added. From 2 choices of reacting atoms it relaxed 191 poses with the bonds half made, tried to climb from 5 of them to saddles, and drove the bonds from 20 other starts, and found 24 paths, repeats included. One of the lowest paths was then tried in DFT. Each saddle has a negative curvature in DFT, and was followed down on both sides. A lower path, or another reaction altogether, may exist.", "clusters": "A value “on a cluster” is the slab's in HSE06-D3(BJ), plus the named method's less HSE06-D3(BJ)'s on CH16Ge6, which is cut from each structure around the reacting atoms, with H on its 10 cut bonds. A gas is its own cluster. Those runs are our DFT code's, all-electron and scalar-relativistic, with the functionals in x2c-TZVPPall with added diffuse functions, and with no counterpoise correction. CCSD(T) is on restricted Hartree–Fock orbitals, with a frozen core and frozen natural orbitals, in x2c-TZVPPall, and MP2 adds the step to x2c-QZVPPall with diffuse functions, without extrapolating. Whatever the cluster leaves out, such as most of a molecule's binding by dispersion, stays the hybrid's. As a test of the cut, the change from r²SCAN+rVV10 to HSE06-D3(BJ) in the barrier differs by 0.01 eV between cluster and slab, or 1% of that value.", "zero_point_terms": "They are harmonic, from the vibrations of 13 atoms at and around the reacting bonds, with all the others held. Each is for r²SCAN+rVV10's own states, and needn't suit a method whose value is between others.", "warnings": "The optimiser's points go through the program's interface for dynamics, which can warn of a trajectory's energy whenever the search jumps to an unrelated structure. A real change of electronic state at a given structure shows against its single point, and is then listed as a doubt."}, "known_errors": ["This sort of step missed our check against measurements. Against 6 measured barriers to the desorption of H₂ from Si, Ge and diamond, and of HCl and HBr from Ge, with zero-point terms added and the lowest of our mechanisms for each, r²SCAN+rVV10 was off by 0.33 eV on average (15% of their mean size), and too high in 4. On the same structures the error was 0.34 eV (15%) in HSE06-D3(BJ), 0.43 eV (19%) in rev-vdW-DF2, 0.49 eV (21%) in RPBE. Of 8 differences over 0.3 eV between those cases, r²SCAN+rVV10 had the right sign in 8, and was off by 0.63 eV (39%) on average. Most of the references rest on desorption peaks with an assumed prefactor, and are uncertain by about 15%. The largest misses, on diamond, are each for one mechanism. ", "In 94 random steps of this kind, a second search with two to four times the tries found a path more than 0.1 eV lower, or one with no barrier, in 6, where barriers averaged 1.0 eV. Six slower ones hadn't ended, and neither search can find a mechanism that wasn't among its routes.", "On our structures, mostly of non-metals, VASP's single points repeated 133 of r²SCAN+rVV10's barriers to 0.008 eV on average (1% of their mean size), and 159 reaction energies to 0.012 eV (1%). A finer k-mesh moved such values by under 0.01 eV on average (under 1%), and by 0.17 eV at most.", "Energies are electronic ones, extrapolated to no smearing, with no zero-point, thermal or entropy terms and no spin–orbit coupling. They hold for this slab and coverage, and the slab's size wasn't varied for this case."], "doubts": ["Some of these results are doubtful; see the notes after them."], "reacting_bonds": {"site_and_mechanism": "the two groups join and leave", "bonds_to_form": ["C84–H83"], "bonds_to_break": ["Ge8–C84", "Ge4–H83"], "pairs_that_the_search_drew_together": ["Ge8–H83"]}, "outcome": "One saddle was found on the path.", "values": [{"quantity": "barrier", "definition": "The energy of the saddle less that of the surface before the step. The path itself starts 1.20 eV above the latter, and no barrier between those two was calculated.", "eV": {"r²SCAN+rVV10": 2.55, "CCSD(T) on a cluster": 2.81, "HSE06-D3(BJ)": 2.61, "rev-vdW-DF2": 2.27, "RPBE": 2.33, "ωB97M-V on a cluster": 2.84}, "agreement": "The slab's 3 methods with dispersion span 0.34 eV, or 13% of r²SCAN+rVV10's value.", "zero_point_term_to_add_eV": {"r²SCAN+rVV10": -0.09}}, {"quantity": "reverse barrier", "definition": "The energy of the saddle less that of the path's end.", "eV": {"r²SCAN+rVV10": 1.73, "CCSD(T) on a cluster": 1.92, "HSE06-D3(BJ)": 1.8, "rev-vdW-DF2": 1.82, "RPBE": 1.99, "ωB97M-V on a cluster": 1.96}, "agreement": "The slab's 3 methods with dispersion span 0.09 eV, or 5% of r²SCAN+rVV10's value.", "zero_point_term_to_add_eV": {"r²SCAN+rVV10": -0.13}}, {"quantity": "reaction energy", "definition": "The energy of the products apart less that of the surface before the step. It's negative where the step releases energy. The surface after is the lowest of 3 relaxed forms.", "eV": {"r²SCAN+rVV10": 0.99, "CCSD(T) on a cluster": 1.07, "HSE06-D3(BJ)": 1.02, "rev-vdW-DF2": 0.59, "RPBE": 0.21, "ωB97M-V on a cluster": 1.09}, "agreement": "The slab's 3 methods with dispersion agree on the sign, and span 0.43 eV, or 43% of r²SCAN+rVV10's value. RPBE, without dispersion, has the same sign as r²SCAN+rVV10.", "zero_point_term_to_add_eV": {"r²SCAN+rVV10": 0.02}}, {"quantity": "reaction energy before anything leaves", "definition": "The energy of the path's end less that of the surface before the step.", "eV": {"r²SCAN+rVV10": 0.82, "CCSD(T) on a cluster": 0.89, "HSE06-D3(BJ)": 0.81, "rev-vdW-DF2": 0.45, "RPBE": 0.34, "ωB97M-V on a cluster": 0.88}, "agreement": "The slab's 3 methods with dispersion agree on the sign, and span 0.37 eV, or 45% of r²SCAN+rVV10's value. RPBE, without dispersion, has the same sign as r²SCAN+rVV10.", "zero_point_term_to_add_eV": {"r²SCAN+rVV10": 0.05}}, {"quantity": "desorption energy of what leaves", "definition": "The energy of the products apart less that of the path's end. It includes the surface's relaxation afterwards, and no barrier to it was searched for.", "eV": {"r²SCAN+rVV10": 0.16, "CCSD(T) on a cluster": 0.18, "HSE06-D3(BJ)": 0.21, "rev-vdW-DF2": 0.14, "RPBE": -0.13, "ωB97M-V on a cluster": 0.2}, "agreement": "The slab's 3 methods with dispersion agree on the sign, and span 0.07 eV, or 44% of r²SCAN+rVV10's value. RPBE, without dispersion, has the opposite sign to r²SCAN+rVV10.", "zero_point_term_to_add_eV": {"r²SCAN+rVV10": -0.03}}], "rate_constants": {"about": "log₁₀ of rates in s⁻¹ over one saddle at one site, by harmonic transition-state theory. Each takes its method's energies, and r²SCAN+rVV10's quantum vibrations of the atoms that the zero-point terms cover, with those under 50 cm⁻¹ raised to that. The spread is that of the methods with dispersion. It isn't the whole error, since tunnelling, other paths, anharmonic motion and the other atoms' entropy are left out. None is given where a barrier is too low for the theory, or from a molecule that the method binds by under 3kT. They haven't been checked against measurements, and aren't rates of growth or etching.", "tables": [{"of": "From the surface before the step over the saddle.", "rates": [{"celsius": 300, "log10_per_second": {"r²SCAN+rVV10": -8.6, "CCSD(T) on a cluster": -10.9, "HSE06-D3(BJ)": -9.1, "rev-vdW-DF2": -6.1, "RPBE": -6.6, "ωB97M-V on a cluster": -11.1}, "spread_in_decades": 5.0}, {"celsius": 400, "log10_per_second": {"r²SCAN+rVV10": -5.3, "CCSD(T) on a cluster": -7.3, "HSE06-D3(BJ)": -5.7, "rev-vdW-DF2": -3.2, "RPBE": -3.6, "ωB97M-V on a cluster": -7.5}, "spread_in_decades": 4.3}, {"celsius": 500, "log10_per_second": {"r²SCAN+rVV10": -2.9, "CCSD(T) on a cluster": -4.6, "HSE06-D3(BJ)": -3.2, "rev-vdW-DF2": -1.0, "RPBE": -1.4, "ωB97M-V on a cluster": -4.8}, "spread_in_decades": 3.8}]}, {"of": "Backwards from the path's end over the saddle. The molecule can desorb instead, so this doesn't rank gases by how readily they react.", "rates": [{"celsius": 300, "log10_per_second": {"r²SCAN+rVV10": null, "CCSD(T) on a cluster": -4.7, "HSE06-D3(BJ)": -3.6, "rev-vdW-DF2": null, "RPBE": null, "ωB97M-V on a cluster": -5.0}}, {"celsius": 400, "log10_per_second": {"r²SCAN+rVV10": null, "CCSD(T) on a cluster": null, "HSE06-D3(BJ)": -1.4, "rev-vdW-DF2": null, "RPBE": null, "ωB97M-V on a cluster": null}}]}]}, "states": {"about": "All of these are r²SCAN+rVV10's, unless a key names another method. An atom's number is its place in the cell, and a bonded neighbour is any atom within about 1.3 times the sum of the covalent radii, which at a saddle can be a mere contact. Energies count from the surface before the step, with any arriving gas far away. An imaginary wavenumber is from DFT's curvature along a direction that the optimiser's model gave, so its size is a lower limit. Stiff vibrations are the harmonic ones above 1300 cm⁻¹, of the atoms around the reacting bonds alone. Bader's charges are left out where their basins were doubtful, and on a slab with covalent bonds between like atoms, where their signs can mislead. Löwdin's are on another scale, and are too positive by the electrons that their orbitals miss, as their mean shows. A slab's gap and edges are those of the whole thin slab at its k-points, surface states and underside included, so they aren't the material's own. Those points omit Γ, so they can overstate even the slab's gap, and serve only to compare states. Where a molecule has no bound empty level, its LUMO is a state of its box. The dipole is the whole cell's, and is positive where its positive end is on top.", "in_order": [{"state": "the surface before the step", "is": "a minimum", "energy_eV": 0.0, "lengths_Å": {"C84–H83": 3.94, "Ge8–C84": 1.98, "Ge4–H83": 1.54, "Ge8–H83": 3.28}, "stiff_vibrations_per_cm": [1446, 1447, 2028, 2031, 2034, 3040, 3129, 3143], "bonded_neighbours_Å": {"Ge4": "H83 1.54, Ge16 2.43, Ge8 2.43, Ge7 2.43", "Ge8": "C84 1.98, Ge5 2.43, Ge4 2.43, Ge20 2.44", "H83": "Ge4 1.54", "C84": "H85 1.09, H87 1.09, H86 1.09, Ge8 1.98"}, "loewdin_charges_e": {"Ge4": 0.07, "Ge8": 0.29, "H83": -0.03, "C84": -0.67, "mean of all atoms": 0.03}, "gap_eV": {"r²SCAN+rVV10": 2.12, "HSE06-D3(BJ)": 2.48}, "band_edges_from_the_vacuum_eV": {"r²SCAN+rVV10": {"highest_filled": -4.86, "lowest_empty": -2.74}, "HSE06-D3(BJ)": {"highest_filled": -5.02, "lowest_empty": -2.55}}, "dipole_e_Å": 0.09}, {"state": "the path's start", "is": "a minimum", "energy_eV": 1.2, "lengths_Å": {"C84–H83": 2.91, "Ge8–C84": 1.96, "Ge4–H83": 1.74, "Ge8–H83": 1.64}}, {"state": "the saddle", "is": "a saddle", "energy_eV": 2.55, "lengths_Å": {"C84–H83": 1.56, "Ge8–C84": 2.19, "Ge4–H83": 1.95, "Ge8–H83": 1.68}, "angles_deg": {"Ge8–C84–H83": 50, "Ge4–H83–C84": 175}, "imaginary_wavenumber_per_cm": 1236, "stiff_vibrations_per_cm": [1428, 1444, 1542, 2003, 2042, 3016, 3103, 3145], "bonded_neighbours_Å": {"Ge4": "H83 1.95, Ge7 2.49, Ge16 2.50, Ge8 2.61", "Ge8": "H83 1.68, C84 2.19, Ge5 2.43, Ge20 2.44, Ge4 2.61", "H83": "Ge8 1.68, Ge4 1.95", "C84": "H86 1.09, H85 1.09, H87 1.09, Ge8 2.19"}, "loewdin_charges_e": {"Ge4": -0.16, "Ge8": 0.27, "H83": 0.19, "C84": -0.63, "mean of all atoms": 0.03}, "gap_eV": {"r²SCAN+rVV10": 1.74, "HSE06-D3(BJ)": 2.11}, "dipole_e_Å": 0.11}, {"state": "the path's end", "is": "a minimum", "energy_eV": 0.82, "lengths_Å": {"C84–H83": 1.09, "Ge8–C84": 3.39, "Ge4–H83": 3.53, "Ge8–H83": 3.32}, "bonded_neighbours_Å": {"Ge4": "Ge8 2.43, Ge7 2.50, Ge16 2.56", "Ge8": "Ge4 2.43, Ge5 2.43, Ge20 2.44", "H83": "C84 1.09", "C84": "H83 1.09, H86 1.09, H85 1.09, H87 1.09"}, "loewdin_charges_e": {"Ge4": -0.09, "Ge8": 0.2, "H83": 0.2, "C84": -0.64, "mean of all atoms": 0.03}, "gap_eV": {"r²SCAN+rVV10": 1.06, "HSE06-D3(BJ)": 1.42}, "dipole_e_Å": 0.01}, {"state": "the surface after the step", "is": "a minimum", "stiff_vibrations_per_cm": [2016, 2043], "bonded_neighbours_Å": {"Ge4": "Ge8 2.43, Ge7 2.50, Ge16 2.57", "Ge8": "Ge4 2.43, Ge5 2.43, Ge20 2.44"}, "loewdin_charges_e": {"Ge4": -0.08, "Ge8": 0.18, "mean of all atoms": 0.03}, "gap_eV": {"r²SCAN+rVV10": 0.98, "HSE06-D3(BJ)": 1.33}, "band_edges_from_the_vacuum_eV": {"r²SCAN+rVV10": {"highest_filled": -5.0, "lowest_empty": -4.02}, "HSE06-D3(BJ)": {"highest_filled": -5.14, "lowest_empty": -3.81}}, "dipole_e_Å": -0.06}, {"state": "the leaving gas", "is": "a molecule of CH₄", "lengths_Å": {"C84–H83": 1.09}, "bonded_neighbours_Å": {"H83": "C84 1.09", "C84": "H83 1.09, H87 1.09, H85 1.09, H86 1.09"}, "loewdin_charges_e": {"H83": 0.21, "C84": -0.65, "mean of all atoms": 0.04}, "homo_lumo_gap_eV": {"r²SCAN+rVV10": 9.74, "HSE06-D3(BJ)": 10.18}}]}, "structures": {"about": "Positions in Å of the reacting groups and the atoms that hold them, with the vacuum along +z. The slab is periodic in its plane, so two bonded atoms may be printed a cell apart. The minima and saddles are r²SCAN+rVV10's.", "the path's start": "Ge4 1.91 3.87 15.58; Ge5 6.03 4.22 15.17; Ge7 0.07 5.53 15.21; Ge8 4.17 5.77 15.18; Ge16 1.95 2.85 13.29; Ge20 4.04 7.16 13.18; H83 2.80 5.04 14.65; C84 3.77 6.61 16.90; H85 2.73 6.94 16.91; H86 3.94 5.89 17.70; H87 4.42 7.48 17.04", "the saddle": "Ge4 1.93 3.93 15.57; Ge5 6.03 4.20 15.16; Ge7 0.10 5.58 15.19; Ge8 3.96 5.45 14.94; Ge16 2.01 2.87 13.31; Ge20 3.96 7.14 13.17; H83 3.08 5.30 16.35; C84 3.96 6.46 16.89; H85 3.06 7.02 17.14; H86 4.29 5.84 17.71; H87 4.75 7.17 16.63", "the path's end": "Ge4 1.91 3.94 15.65; Ge5 5.95 4.24 15.14; Ge7 0.06 5.57 15.20; Ge8 3.77 5.27 14.84; Ge16 2.05 2.90 13.31; Ge20 3.97 7.08 13.22; H83 2.83 6.64 17.72; C84 3.88 6.93 17.79; H85 3.99 7.70 18.55; H86 4.48 6.06 18.06; H87 4.21 7.34 16.84"}, "notes_on_the_results": {"doubts": ["As relaxed, the path's start differs from the surface as it was built and described: it has gained 1 Ge–H bond.", "The path's start lies 1.20 eV above the surface before the step. No path up to it was converged, so a higher saddle may lie there."]}, "run_times": ["relaxations with the learned potential PET-MAD and D3(BJ) (87 atoms): 40 s on 8 vCPUs (AMD EPYC).", "search for the step's paths with the learned potential PET-MAD and D3(BJ) (87 atoms): 1,304 s on 16 vCPUs (Intel Xeon).", "r²SCAN+rVV10 relaxation in our DFT code, with the learned potential PET-MAD choosing the steps, 4 runs (82 to 87 atoms): 61 to 150 s each on 16 vCPUs (AMD EPYC).", "r²SCAN+rVV10 single point in our DFT code, with a search for lower electronic states, 8 runs (82 to 87 atoms): 140 to 511 s each on 16 vCPUs (AMD EPYC, Intel Xeon).", "r²SCAN+rVV10 search for saddles and their ends in our DFT code, with the learned potential PET-MAD choosing the steps (87 atoms): 1,085 s on 16 vCPUs (AMD EPYC).", "r²SCAN+rVV10 relaxation of a molecule in our DFT code, with the learned potential PET-MAD choosing the steps (5 atoms): 54 s on 8 vCPUs (Intel Xeon).", "r²SCAN+rVV10 single point of a molecule in our DFT code, with a search for lower electronic states (5 atoms): 18 s on 8 vCPUs (AMD EPYC).", "rev-vdW-DF2 single point of a molecule in our DFT code, with a search for lower electronic states (5 atoms): 34 s on 8 vCPUs (Intel Xeon).", "RPBE single point of a molecule in our DFT code, with a search for lower electronic states (5 atoms): 13 s on 8 vCPUs (AMD EPYC).", "HSE06-D3(BJ) single point of a molecule in our DFT code, with a search for lower electronic states (5 atoms): 21 s on 8 vCPUs (AMD EPYC).", "rev-vdW-DF2 single point in our DFT code, with a search for lower electronic states (87 atoms): 89 s on 16 vCPUs (AMD EPYC).", "RPBE single point in our DFT code, with a search for lower electronic states (87 atoms): 154 s on 16 vCPUs (Intel Xeon).", "HSE06-D3(BJ) single point in our DFT code, with a search for lower electronic states (87 atoms): 22 s on one H100.", "rev-vdW-DF2 single points on 3 structures in our DFT code, with a search for lower electronic states (87 atoms): 611 s on 16 vCPUs (AMD EPYC).", "RPBE single points on 3 structures in our DFT code, with a search for lower electronic states (87 atoms): 234 s on 16 vCPUs (AMD EPYC).", "HSE06-D3(BJ) single points on 3 structures in our DFT code, with a search for lower electronic states (87 atoms): 81 s on one H100.", "r²SCAN+rVV10 force constants by finite differences in our DFT code, 4 runs (82 to 87 atoms): 648 to 2,562 s each on 16 vCPUs (AMD EPYC, Intel Xeon).", "r²SCAN+rVV10 force constants by finite differences in our DFT code (5 atoms): 71 s on 8 vCPUs (AMD EPYC).", "single points of a molecule or a capped cluster in HSE06-D3(BJ), ωB97M-V, r²SCAN+rVV10, in a triple-zeta basis, in our DFT code, 5 runs (5 to 23 atoms): 10 to 104 s each on 8 vCPUs (Intel Xeon).", "CCSD(T) of a molecule or a capped cluster in a triple-zeta basis, with MP2 in a quadruple-zeta one, in our DFT code, 4 runs (18 to 23 atoms): 49 to 234 s each on 32 vCPUs (AMD EPYC, Intel Xeon).", "CCSD(T) of a molecule or a capped cluster in a triple-zeta basis, with MP2 in a quadruple-zeta one, in our DFT code (5 atoms): 10 s on 8 vCPUs (Intel Xeon)."]}